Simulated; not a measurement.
{"formula": "Mg2MoCo5B2", "space_group": "P4/mbm", "property": "orbital make-up of the electronic states", "method": {"name": "r²SCAN, with Löwdin's projections of the states", "program": "our DFT code", "known_error": "In our tests on 61 crystals, our DFT code and VASP agreed within 0.05 eV on a centre and 1 point on a share nine times in ten, but another choice of orbitals often changes a share by 10 to 60% of itself, and typically moves a centre by 0.1 eV, or by 0.3 for an early metal's d and 0.7 for a metal's p."}, "notes": ["Our DFT code projects the states on free atoms' orbitals, made orthogonal by Löwdin's method, and our own script averages over energy, so counts and shares are approximate.", "A shell's centre is the mean energy of the middle 80% of its filled states, over all its element's atoms, and its marks are the means around their 10% and 90% points. Its count includes its share of the bonds, so a formally empty shell has one too.", "Energies are from the Fermi level, and states are counted down to −12 eV, or −17 for Mo 4d and B 2p. A shell may have gaps between its marks, so its centre is a mean and needn't be a level. Weight in a distant band can pull a mark far out, and the centre too.", "Densities of states are of both spins, and are converged to about 5%, except beside narrow peaks and in dips. Those at the Fermi level are averaged over about 0.1 eV, so beside a steep edge they take in its tail.", "The rest of the states lies in shells that aren't named, such as most elements' outer s, or in no orbital, as between the atoms. Most metals' empty p shells aren't projected on, so their neighbours' counts and shares take in part of that weight.", "The remaining notes are on the crystal's structure and ground state.", "r²SCAN puts the magnetic metals Cr, Fe and Co too low in energy beside many of their compounds, so one that has been made can seem unstable, most of all where that element is among its competing phases.", "r²SCAN can give a metal moments that are too large, or that the real one lacks, and can choose the wrong order."], "structure": {"cell": {"a": 8.827, "c": 2.819}, "sites": [["Mg", "4g", 0.1776, 0.6776, 0], ["Mo", "2a", 0, 0, 0], ["Co", "2c", 0, 0.5, 0.5], ["Co", "8j", 0.0684, 0.2242, 0.5], ["B", "4g", 0.3823, 0.8823, 0]], "relaxed_in": "r²SCAN", "starting_structure": "a calculated one from the Alexandria database"}, "values": {"filled_shells": {"Mo 4d": {"electrons_per_atom": 5.4, "centre_eV": -3.1, "lower_mark_eV": -4.8, "upper_mark_eV": -0.8}, "Co 3d": {"electrons_per_atom": 7.9, "centre_eV": -2.11, "lower_mark_eV": -4.3, "upper_mark_eV": -0.8}, "B 2p": {"electrons_per_atom": 2.8, "centre_eV": -4.4, "lower_mark_eV": -6.8, "upper_mark_eV": -1.5}}, "states_at_the_fermi_level_per_eV_per_atom": 0.35, "mean_states_per_eV_per_atom_in_ranges_from_the_fermi_level": {"−1.5 to 0 eV": 1.16, "−0.3 to 0 eV": 0.35, "0 to 0.3 eV": 0.42, "0 to 1.5 eV": 0.61}, "shares_at_the_fermi_level_percent": {"Co 3d": 59, "Mo 4d": 22, "B 2p": 9, "the rest": 11}, "states_at_the_fermi_level_per_eV_per_atom_of_its_element": {"Mo 4d": 0.78, "Co 3d": 0.42, "B 2p": 0.15}}, "ground_state": {"method": "r²SCAN", "program": "our DFT code", "energy_above_hull_meV_per_atom": 125, "magnetic_order": "ferrimagnetic", "kind_of_order_is_decided_in_this_method": false}, "notes_on_the_results": {"notes": ["Within 1.5 eV of the Fermi level the density of states, per eV and atom and averaged over about 0.1 eV, is highest (1.84) at −1.40 eV. Within 1.5 eV of the Fermi level it is lowest (0.31) at −0.10 eV."]}, "run_times": {"this_property": ["Our DFT code, r²SCAN single point with density of states (20 atoms, 208 k-points, 1,472-point k-mesh for the density of states, spin-polarised): 4.1 min on 16 vCPUs (Intel Xeon)."]}}